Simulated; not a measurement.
{"step": "N(CH3)2* + N2H4* → HN(CH3)2* + NH2NH*", "face": "Mo(321)", "about": "Part of a network of reactions for the thermal atomic layer deposition of Mo on itself. The slab was cut from the crystal at rev-vdW-DF2's lattice (a = 3.149 Å), and is 8.2 Å thick, with its lowest 45% of atoms held. It has narrow (110) terraces, between close-packed steps. In rev-vdW-DF2's tests of this slab with Cl, CO and an adatom, a finer k-mesh than the energies' moved an energy of adsorption by up to 0.02 eV (0.9%), a wider cell (where the site was the same) by 0.010 eV (0.5%), and more held layers by 0.007 eV (0.4%), where the percentages are of those energies' mean size.", "method": "Plane-wave PAW DFT in our DFT code. rev-vdW-DF2 made the structures and vibrations, from starts that learned potentials proposed, and r²SCAN+rVV10, optB88-vdW and RPBE are single points on those structures. optB88-vdW is close kin to rev-vdW-DF2, so their agreement shows little, and RPBE has no dispersion, so it binds large fragments too weakly. A star marks what is adsorbed. Each fragment is alone in its cell on a clean face, where a film that grows is crowded and rough. Energies are electronic, with no zero-point energy unless they say so. The slab is Mo66, with its lowest 30 atoms held, in a cell of 1.11 nm² by 25 Å, with a dipole correction. Its k-mesh is 2×2 shifted for structures and 3×3 for energies, which are extrapolated from a Gaussian smearing of 0.2 eV. Each energy had a search for lower electronic states. rev-vdW-DF2's also tested for a magnet, and the other methods have spin only where it found one. Wavenumbers are with the slab held still, so by the reduced mass the stretch of a bond to one of its atoms is too low, by up to about half where that atom is much the lighter. Reactants and products are each at their lowest found, and apart, from runs that aren't among those timed here. Atoms count as bonded within 1.22 times the sum of their covalent radii plus 0.1 Å, and hollows of different stacking aren't told apart.", "search": "The learned potential PET-MAD began 18 scans and 40 guesses with the bonds half made, and refined the lowest, which it also tried at 24 other places. Another learned potential climbed from 32 copies of the lowest tops. DFT tried 4 of the lowest paths, and a lower one may exist. Moves between sites and conformers are taken to be faster than the step. One calculator jumped between all these structures, which is the likely cause of any warning on its trajectory's energy.", "known_errors": ["Against 15 barriers of small molecules on Ru, Rh, Ir and NiAl, derived from measurements (three are those of functionals that match molecular beams, one of them RPBE), the mean absolute error was 0.41 eV (46% of the mean size) in rev-vdW-DF2, 0.50 (55%) in r²SCAN+rVV10, 0.35 (39%) in optB88-vdW and 0.16 (18%) in RPBE. On average rev-vdW-DF2 put the 7 from the gas 0.56 eV (77%) too low, the 5 splittings on the surface 0.29 eV (31%) too low and the 3 recombinations 0.28 eV (22%) too high. In rev-vdW-DF2, 29 differences between them of over 0.2 eV (0.87 on average) were 58% off, and 86% had the right sign. So rev-vdW-DF2 missed our pass mark (0.2 eV and 25%, with differences under 50% off and 85% right in sign). RPBE met it. Trends between faces are barely tested. No measured case had a halogen, a precursor or a large ligand, or was on Mo or a silicide.", "A random 162 steps were searched again on PET-MAD alone, about three times as hard and from another seed. In rev-vdW-DF2 its top was over 0.1 eV lower (about 14% of a typical barrier) in 24, and that much higher in 11. Only 10 of the lower ones were converged saddles that lead to the products, and those were at most 0.5 eV lower.", "As a test of the program alone, VASP made r²SCAN+rVV10 single points on the same structures for 1099 steps of smaller fragments without spin. Its barriers differed from our DFT code's by a mean 0.004 eV (0.6% of their mean size), and by at most 0.03."], "outcome": "The top is a saddle that was converged on DFT's forces, with a negative curvature along its mode. DFT relaxations from its two sides gave the structures before and after it. Those could stop at 0.05 eV/Å, so either may be a shelf and no true minimum.", "top_above_the_reactants_eV": {"rev-vdW-DF2": 1.14, "r²SCAN+rVV10": 1.26, "optB88-vdW": 1.12, "RPBE": 1.39, "range": "0.27 eV, 22% of their mean size (0.14 eV without RPBE)"}, "reaction_energy_eV": {"rev-vdW-DF2": 0.07, "r²SCAN+rVV10": 0.1, "optB88-vdW": 0.06, "RPBE": 0.06, "range": "0.04 eV, of values near zero (0.04 eV without RPBE)", "signs": "agree"}, "rates": {"about": "By transition-state theory, at kT/h over the highest in free energy of the top and the two sides, with no tunnelling, diffusion or count of equivalent paths. Where two fragments meet, a constant is per site, and is to be multiplied by both coverages. The adsorbate's atoms vibrate harmonically on a rigid slab, with imaginary modes and those under 50 cm⁻¹ raised to that, which understates the entropy of what is loosely bound.", "°C": [200, 300, 400], "forward": {"rev-vdW-DF2_zero_point_change_to_the_top_eV": -0.14, "rev-vdW-DF2_prefactor_over_the_top_at_300_°C_per_s": "1.9e+12", "log10_rate_constant_per_s": {"rev-vdW-DF2": [1.6, 3.4, 4.8], "r²SCAN+rVV10": [0.3, 2.4, 3.9], "optB88-vdW": [1.8, 3.6, 4.9], "RPBE": [-1.1, 1.3, 2.9], "range": [2.9, 2.3, 2.0], "range_without_RPBE": [1.5, 1.2, 1.0]}}, "backward": {"rev-vdW-DF2_zero_point_change_to_the_top_eV": -0.17, "rev-vdW-DF2_prefactor_over_the_top_at_300_°C_per_s": "1.8e+12", "log10_rate_constant_per_s": {"rev-vdW-DF2": [2.6, 4.3, 5.5], "r²SCAN+rVV10": [1.6, 3.5, 4.8], "optB88-vdW": [2.8, 4.5, 5.7], "RPBE": [-0.1, 2.1, 3.6], "range": [2.9, 2.4, 2.1], "range_without_RPBE": [1.2, 1.0, 0.9]}}}, "in_rev-vdW-DF2": {"apart": {"N(CH3)2*": "N to 2 Mo", "N2H4*": "N to 1 Mo (×2)", "HN(CH3)2*": "N to 1 Mo", "NH2NH*": "N to 2 Mo; N to 1 Mo"}, "along_the_path": {"before": {"eV_against_the_top_on_the_structures_mesh": -0.05, "parting_N13–H15_Å": 1.06, "forming_N5–H15_Å": 1.88, "bonded": "N to 1 Mo (×3)"}, "top": {"eV_against_the_top_on_the_structures_mesh": 0.0, "parting_N13–H15_Å": 1.2, "forming_N5–H15_Å": 1.46, "bonded": "N to 1 Mo (×3)"}, "after": {"eV_against_the_top_on_the_structures_mesh": -0.66, "parting_N13–H15_Å": 2.4, "forming_N5–H15_Å": 1.04, "bonded": "N to 1 Mo (×3)"}}, "at_the_top": {"bonds_to_the_slab_Å": {"N5–Mo(s)": [2.17], "N10–Mo(s)": [2.27], "N13–Mo(s)": [2.19]}, "own_bonds_Å": {"C1–N5": 1.47, "N5–C6": 1.47, "N10–N13": 1.48, "N13–H15": 1.2}, "bader_charge_e": -0.57, "bader_charges_e": {"C1": 0.3, "N5": -1.07, "C6": 0.28, "N10": -0.76, "N13": -0.8}, "work_function_eV": {"clean": 4.45, "with_it": 3.35}, "d_band_centre_of_the_bonded_atoms_when_clean_eV": -0.17, "largest_move_of_a_slab_atom_Å": 0.23, "wavenumbers_cm-1": "702i 56 98 125 139 189 211 229 241 259 286 342 422 449 470 668 760 849 898 1007 1055 1072 1100 1111 1160 1175 1293 1363 1391 1411 1413 1426 1434 1446 1538 1621 2815 2823 2869 2881 2892 2942 3266 3330 3373", "structure_Å": "C1 0.00 0.00 2.53; H2 0.78 -0.67 2.13; H3 -0.39 -0.42 3.48; H4 0.48 0.97 2.78; N5 -1.08 0.16 1.55; C6 -2.12 1.01 2.15; H7 -1.76 2.04 2.34; H8 -3.00 1.07 1.47; H9 -2.47 0.59 3.12; N10 -1.38 -3.27 1.96; H11 -1.57 -3.81 2.81; H12 -0.43 -2.88 2.03; N13 -2.34 -2.15 1.85; H14 -2.83 -2.05 2.75; H15 -1.75 -1.13 1.64; Mo(s) -0.54 0.51 -0.52; Mo(s) -1.42 -4.52 0.07; Mo(s) -3.50 -2.61 0.05"}}, "run_times": ["a search for a fragment's poses with the learned potential PET-MAD (75 atoms): 341 s on 16 vCPUs (AMD EPYC).", "a search for a step's saddles with the learned potential PET-MAD (81 atoms): 663 s on 16 vCPUs (AMD EPYC).", "rev-vdW-DF2 search for a saddle and its ends in our DFT code, with the learned potential PET-MAD choosing the steps, 2 runs (81 atoms): 514 to 719 s each on 16 vCPUs (AMD EPYC).", "rev-vdW-DF2 relaxation of a slab in our DFT code (66 atoms): 29 s on 16 vCPUs (AMD EPYC).", "rev-vdW-DF2 single point on a slab in our DFT code, with a search for lower electronic states, 3 runs (66 to 81 atoms): 16 to 335 s each on 16 vCPUs (AMD EPYC).", "r²SCAN+rVV10 single point on a slab in our DFT code, with a search for lower electronic states, 2 runs (66 to 81 atoms): 117 to 348 s each on 16 vCPUs (AMD EPYC, Intel Xeon).", "optB88-vdW single point on a slab in our DFT code, with a search for lower electronic states, 2 runs (66 to 81 atoms): 36 to 73 s each on 16 vCPUs (AMD EPYC).", "RPBE single point on a slab in our DFT code, with a search for lower electronic states, 2 runs (66 to 81 atoms): 34 to 65 s each on 16 vCPUs (AMD EPYC, Intel Xeon).", "searches for saddles and their ends with a learned potential, and not DFT (81 atoms): 18 s on one shared H100.", "rev-vdW-DF2 force constants of an adsorbate by finite differences in our DFT code, 3 runs (81 atoms): 508 to 1,886 s each on 16 vCPUs (AMD EPYC, Intel Xeon)."]}